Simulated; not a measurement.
{"series": "A film of tetragonal (P4mm) BaTiO₃ (001), 16 cation planes thick, ending in TiO₂ below and BaO above, at the polar bulk's lattice, between two like electrodes", "what_changes": "both electrodes", "about": "These values are gathered from the members' own records, and the series may have further members that aren't given here. A pair of members is compared in the methods that have both. The methods disagree on it if two put it in opposite orders, each by more than any stated margin, and it's otherwise too close to tell if one is within that margin. Signs are counted likewise. A percentage is null where the mean size is within the margin. Agreement between methods doesn't show that they're right.", "quantities": [{"quantity": "the electron barrier at the top electrode, with the polarisation pointing towards it, with HSE06's band edges, in eV", "methods_and_checks": ["Each is a shorted, periodic stack at 0 K, relaxed in r²SCAN+rVV10 in VASP from one domain, with interfaces that the learned potential PET-MAD proposed. The other methods are single points on that structure. The electrodes are strained onto the film, by amounts and in cells that can differ between members. An alloy is one ordered arrangement. A stack with an electrode of pure Fe, Co or Ni has collinear spin, and any other has no spin, even if it's magnetic. A barrier is the distance from the Fermi level to the film's band edge, extrapolated to its outermost cations along the straight line of the electrostatic potential at its middle's atoms, whose slope is the field. In a polar (001) fluorite that line is fitted with a tail from each face, which falls to 31% a plane, so its field is the one that the middle would have without the faces' distortions. The values with HSE06's edges are r²SCAN+rVV10's, moved by HSE06's shift of the edge in the film's bulk, so for one bulk their changes are r²SCAN+rVV10's own. These ideal interfaces miss our marks against measured ones, which are rough, oxidised and full of defects. Our 52 barriers with HSE06's edges are a mean of 0.6 eV (28%) off, counting three that we couldn't calculate as wholly wrong, and their changes between electrodes 0.47 eV (94%), with 71% of signs right. In GaN the Fermi level always came out too near the valence band, by up to 1.2 eV. In our own tests, HSE06 in the whole stack differed from its edges alone by a mean of 0.15 eV, and by up to 0.7 (25%). An electrode twice as thick moved two stacks' barriers by up to 0.07 eV (3%), and Quantum ESPRESSO matched VASP's PBEsol barriers to a mean of 0.01 eV (under 1%). Faces of nearly the same energy can have very different barriers, and the search can miss a lower one. Between HfO₂, Hf₀.₅Zr₀.₅O₂ and ZrO₂ on one electrode, beyond the usual shift between those films, 30% of the barriers differed by over 0.25 eV (14% of their mean), and the worst by 2.5 eV, which can reverse the change on switching. So such a difference may come from the face that was found, and not from the film or electrode."]}, {"quantity": "the electron barrier at the top electrode, with the polarisation pointing towards it, in eV", "methods_and_checks": ["Each is a shorted, periodic stack at 0 K, relaxed in r²SCAN+rVV10 in VASP from one domain, with interfaces that the learned potential PET-MAD proposed. The other methods are single points on that structure. The electrodes are strained onto the film, by amounts and in cells that can differ between members. An alloy is one ordered arrangement. A stack with an electrode of pure Fe, Co or Ni has collinear spin, and any other has no spin, even if it's magnetic. A barrier is the distance from the Fermi level to the film's band edge, extrapolated to its outermost cations along the straight line of the electrostatic potential at its middle's atoms, whose slope is the field. In a polar (001) fluorite that line is fitted with a tail from each face, which falls to 31% a plane, so its field is the one that the middle would have without the faces' distortions. These ideal interfaces miss our marks against measured ones, which are rough, oxidised and full of defects. Our 52 barriers with HSE06's edges are a mean of 0.6 eV (28%) off, counting three that we couldn't calculate as wholly wrong, and their changes between electrodes 0.47 eV (94%), with 71% of signs right. In GaN the Fermi level always came out too near the valence band, by up to 1.2 eV. In our own tests, HSE06 in the whole stack differed from its edges alone by a mean of 0.15 eV, and by up to 0.7 (25%). An electrode twice as thick moved two stacks' barriers by up to 0.07 eV (3%), and Quantum ESPRESSO matched VASP's PBEsol barriers to a mean of 0.01 eV (under 1%). Faces of nearly the same energy can have very different barriers, and the search can miss a lower one. Between HfO₂, Hf₀.₅Zr₀.₅O₂ and ZrO₂ on one electrode, beyond the usual shift between those films, 30% of the barriers differed by over 0.25 eV (14% of their mean), and the worst by 2.5 eV, which can reverse the change on switching. So such a difference may come from the face that was found, and not from the film or electrode."]}, {"quantity": "the upward polarisation in the film's middle, as a share of the bulk's at the same strain, after relaxing from the upward state", "methods_and_checks": ["Each is a shorted, periodic stack at 0 K, relaxed in r²SCAN+rVV10 in VASP from one domain, with interfaces that the learned potential PET-MAD proposed. The other methods are single points on that structure. The electrodes are strained onto the film, by amounts and in cells that can differ between members. An alloy is one ordered arrangement. A stack with an electrode of pure Fe, Co or Ni has collinear spin, and any other has no spin, even if it's magnetic. The barriers' changes on switching also miss our mark. Eight are a mean of 0.7 eV (130%) from measured ones, which is worse than guessing no change. SrRuO₃'s screening length on BaTiO₃ is 2.1 and 3.4 times two measured ones. An electrode twice as thick moved two stacks' changes by 0.05 eV (14 and 10%). Faces of nearly the same energy can have very different barriers, and the search can miss a lower one. Between HfO₂, Hf₀.₅Zr₀.₅O₂ and ZrO₂ on one electrode, beyond the usual shift between those films, 30% of the barriers differed by over 0.25 eV (14% of their mean), and the worst by 2.5 eV, which can reverse the change on switching. So such a difference may come from the face that was found, and not from the film or electrode."], "members": [{"member": "Ag(001)", "note": "Its cell has 16 Å², with an electrode strained by up to 3%. Polarised downwards: Its polarisation reversed. It has doubts on the k-mesh. ", "r²SCAN+rVV10": 0.99}, {"member": "Al(001)", "note": "Its cell has 16 Å², with an electrode strained by up to 0%. Polarised upwards: Its polar displacements reverse part of the way across, and point inwards on both sides, so its polarisation and field are only means over two opposed domains. Polarised downwards: Its polar displacements reverse part of the way across, and point inwards on both sides, so its polarisation and field are only means over two opposed domains. It has doubts on a distorted electrode and a rough line-up. "}, {"member": "Au(001)", "note": "Its cell has 16 Å², with an electrode strained by up to 4%. Polarised downwards: Its polarisation reversed. It has doubts on the k-mesh and carriers that may spill into the film in r²SCAN+rVV10.", "r²SCAN+rVV10": 1.03}, {"member": "Co-ended CoAl(001)", "note": "Its cell has 16 Å², with an electrode strained by up to 0%. It has doubts on the k-mesh and spin. "}, {"member": "Cr(001)", "note": "Its cell has 16 Å², with an electrode strained by up to 1%. Polarised upwards: Its polarisation reversed. It has doubts on the k-mesh and a barrier that electrons in the film probably pin. ", "r²SCAN+rVV10": -1.07}, {"member": "Fe(001)", "note": "Its cell has 16 Å², with an electrode strained by up to 2%. Polarised upwards: Its polarisation reversed. It has doubts on the k-mesh. ", "r²SCAN+rVV10": -0.95}, {"member": "Ir(001)", "note": "Its cell has 16 Å², with an electrode strained by up to 3%. It has doubts on the k-mesh and a band edge that may pin a lower method. ", "r²SCAN+rVV10": 1.13}, {"member": "Ir-ended IrAl(001)", "note": "Its cell has 16 Å², with an electrode strained by up to 6%. It has doubts on the k-mesh and a band edge that may pin a lower method. ", "r²SCAN+rVV10": 1.1}, {"member": "Ni-ended NiAl(001)", "note": "Its cell has 16 Å², with an electrode strained by up to 2%. Polarised downwards: Its polarisation reversed. It has doubts on carriers that may spill into the film in r²SCAN+rVV10.", "r²SCAN+rVV10": 0.99}, {"member": "Pd(001)", "note": "Its cell has 16 Å², with an electrode strained by up to 2%. Polarised downwards: Its polarisation reversed.", "r²SCAN+rVV10": 1.03}, {"member": "Pt(001)", "note": "Its cell has 16 Å², with an electrode strained by up to 1%. Polarised downwards: Its polarisation reversed. It has doubts on a band edge that may pin a lower method.", "r²SCAN+rVV10": 1.14}, {"member": "Rh(001)", "note": "Its cell has 16 Å², with an electrode strained by up to 4%. Polarised downwards: Its polarisation reversed. It has doubts on a band edge that may pin a lower method.", "r²SCAN+rVV10": 1.07}, {"member": "Rh-ended RhAl(001)", "note": "Its cell has 16 Å², with an electrode strained by up to 6%. Polarised downwards: Its polarisation reversed. It has doubts on a band edge that may pin a lower method.", "r²SCAN+rVV10": 1.03}, {"member": "Ru-ended RuAl(001)", "note": "Its cell has 16 Å², with an electrode strained by up to 6%. It has doubts on the k-mesh and spin. ", "r²SCAN+rVV10": 0.64}, {"member": "TiC(001)", "note": "Its cell has 16 Å², with an electrode strained by up to 8%. It has doubts on the k-mesh and a band edge that may pin a lower method. ", "r²SCAN+rVV10": 0.87}, {"member": "TiN(001)", "note": "Its cell has 16 Å², with an electrode strained by up to 6%. It has doubts on the k-mesh and a rough line-up. ", "r²SCAN+rVV10": 0.84}, {"member": "V(001)", "note": "Its cell has 16 Å², with an electrode strained by up to 6%. Polarised upwards: Its polarisation reversed. It has doubts on the k-mesh. ", "r²SCAN+rVV10": -1.07}, {"member": "VN(001)", "note": "Its cell has 16 Å², with an electrode strained by up to 3%. It has doubts on the k-mesh and spin. "}]}, {"quantity": "the downward polarisation in the film's middle, as a share of the bulk's at the same strain, after relaxing from the downward state", "methods_and_checks": ["Each is a shorted, periodic stack at 0 K, relaxed in r²SCAN+rVV10 in VASP from one domain, with interfaces that the learned potential PET-MAD proposed. The other methods are single points on that structure. The electrodes are strained onto the film, by amounts and in cells that can differ between members. An alloy is one ordered arrangement. A stack with an electrode of pure Fe, Co or Ni has collinear spin, and any other has no spin, even if it's magnetic. The barriers' changes on switching also miss our mark. Eight are a mean of 0.7 eV (130%) from measured ones, which is worse than guessing no change. SrRuO₃'s screening length on BaTiO₃ is 2.1 and 3.4 times two measured ones. An electrode twice as thick moved two stacks' changes by 0.05 eV (14 and 10%). Faces of nearly the same energy can have very different barriers, and the search can miss a lower one. Between HfO₂, Hf₀.₅Zr₀.₅O₂ and ZrO₂ on one electrode, beyond the usual shift between those films, 30% of the barriers differed by over 0.25 eV (14% of their mean), and the worst by 2.5 eV, which can reverse the change on switching. So such a difference may come from the face that was found, and not from the film or electrode."], "members": [{"member": "Ag(001)", "note": "Its cell has 16 Å², with an electrode strained by up to 3%. Polarised downwards: Its polarisation reversed. It has doubts on the k-mesh. ", "r²SCAN+rVV10": -0.99}, {"member": "Al(001)", "note": "Its cell has 16 Å², with an electrode strained by up to 0%. Polarised upwards: Its polar displacements reverse part of the way across, and point inwards on both sides, so its polarisation and field are only means over two opposed domains. Polarised downwards: Its polar displacements reverse part of the way across, and point inwards on both sides, so its polarisation and field are only means over two opposed domains. It has doubts on a distorted electrode and a rough line-up. ", "r²SCAN+rVV10": 0.43}, {"member": "Au(001)", "note": "Its cell has 16 Å², with an electrode strained by up to 4%. Polarised downwards: Its polarisation reversed. It has doubts on the k-mesh and carriers that may spill into the film in r²SCAN+rVV10.", "r²SCAN+rVV10": -1.02}, {"member": "Co-ended CoAl(001)", "note": "Its cell has 16 Å², with an electrode strained by up to 0%. It has doubts on the k-mesh and spin. ", "r²SCAN+rVV10": 0.81}, {"member": "Cr(001)", "note": "Its cell has 16 Å², with an electrode strained by up to 1%. Polarised upwards: Its polarisation reversed. It has doubts on the k-mesh and a barrier that electrons in the film probably pin. ", "r²SCAN+rVV10": 1.07}, {"member": "Fe(001)", "note": "Its cell has 16 Å², with an electrode strained by up to 2%. Polarised upwards: Its polarisation reversed. It has doubts on the k-mesh. ", "r²SCAN+rVV10": 0.94}, {"member": "Ir(001)", "note": "Its cell has 16 Å², with an electrode strained by up to 3%. It has doubts on the k-mesh and a band edge that may pin a lower method. ", "r²SCAN+rVV10": 0.87}, {"member": "Ir-ended IrAl(001)", "note": "Its cell has 16 Å², with an electrode strained by up to 6%. It has doubts on the k-mesh and a band edge that may pin a lower method. ", "r²SCAN+rVV10": 0.95}, {"member": "Ni-ended NiAl(001)", "note": "Its cell has 16 Å², with an electrode strained by up to 2%. Polarised downwards: Its polarisation reversed. It has doubts on carriers that may spill into the film in r²SCAN+rVV10.", "r²SCAN+rVV10": -0.98}, {"member": "Pd(001)", "note": "Its cell has 16 Å², with an electrode strained by up to 2%. Polarised downwards: Its polarisation reversed.", "r²SCAN+rVV10": -1.03}, {"member": "Pt(001)", "note": "Its cell has 16 Å², with an electrode strained by up to 1%. Polarised downwards: Its polarisation reversed. It has doubts on a band edge that may pin a lower method.", "r²SCAN+rVV10": -1.13}, {"member": "Rh(001)", "note": "Its cell has 16 Å², with an electrode strained by up to 4%. Polarised downwards: Its polarisation reversed. It has doubts on a band edge that may pin a lower method."}, {"member": "Rh-ended RhAl(001)", "note": "Its cell has 16 Å², with an electrode strained by up to 6%. Polarised downwards: Its polarisation reversed. It has doubts on a band edge that may pin a lower method.", "r²SCAN+rVV10": -1.03}, {"member": "Ru-ended RuAl(001)", "note": "Its cell has 16 Å², with an electrode strained by up to 6%. It has doubts on the k-mesh and spin. "}, {"member": "TiC(001)", "note": "Its cell has 16 Å², with an electrode strained by up to 8%. It has doubts on the k-mesh and a band edge that may pin a lower method. ", "r²SCAN+rVV10": 0.98}, {"member": "TiN(001)", "note": "Its cell has 16 Å², with an electrode strained by up to 6%. It has doubts on the k-mesh and a rough line-up. ", "r²SCAN+rVV10": 0.98}, {"member": "V(001)", "note": "Its cell has 16 Å², with an electrode strained by up to 6%. Polarised upwards: Its polarisation reversed. It has doubts on the k-mesh. "}, {"member": "VN(001)", "note": "Its cell has 16 Å², with an electrode strained by up to 3%. It has doubts on the k-mesh and spin. ", "r²SCAN+rVV10": 1.03}]}, {"quantity": "the electron barrier at the top electrode, with the polarisation pointing away from it, with HSE06's band edges, in eV", "methods_and_checks": ["Each is a shorted, periodic stack at 0 K, relaxed in r²SCAN+rVV10 in VASP from one domain, with interfaces that the learned potential PET-MAD proposed. The other methods are single points on that structure. The electrodes are strained onto the film, by amounts and in cells that can differ between members. An alloy is one ordered arrangement. A stack with an electrode of pure Fe, Co or Ni has collinear spin, and any other has no spin, even if it's magnetic. A barrier is the distance from the Fermi level to the film's band edge, extrapolated to its outermost cations along the straight line of the electrostatic potential at its middle's atoms, whose slope is the field. In a polar (001) fluorite that line is fitted with a tail from each face, which falls to 31% a plane, so its field is the one that the middle would have without the faces' distortions. The values with HSE06's edges are r²SCAN+rVV10's, moved by HSE06's shift of the edge in the film's bulk, so for one bulk their changes are r²SCAN+rVV10's own. These ideal interfaces miss our marks against measured ones, which are rough, oxidised and full of defects. Our 52 barriers with HSE06's edges are a mean of 0.6 eV (28%) off, counting three that we couldn't calculate as wholly wrong, and their changes between electrodes 0.47 eV (94%), with 71% of signs right. In GaN the Fermi level always came out too near the valence band, by up to 1.2 eV. In our own tests, HSE06 in the whole stack differed from its edges alone by a mean of 0.15 eV, and by up to 0.7 (25%). An electrode twice as thick moved two stacks' barriers by up to 0.07 eV (3%), and Quantum ESPRESSO matched VASP's PBEsol barriers to a mean of 0.01 eV (under 1%). Faces of nearly the same energy can have very different barriers, and the search can miss a lower one. Between HfO₂, Hf₀.₅Zr₀.₅O₂ and ZrO₂ on one electrode, beyond the usual shift between those films, 30% of the barriers differed by over 0.25 eV (14% of their mean), and the worst by 2.5 eV, which can reverse the change on switching. So such a difference may come from the face that was found, and not from the film or electrode."]}, {"quantity": "the electron barrier at the top electrode, with the polarisation pointing away from it, in eV", "methods_and_checks": ["Each is a shorted, periodic stack at 0 K, relaxed in r²SCAN+rVV10 in VASP from one domain, with interfaces that the learned potential PET-MAD proposed. The other methods are single points on that structure. The electrodes are strained onto the film, by amounts and in cells that can differ between members. An alloy is one ordered arrangement. A stack with an electrode of pure Fe, Co or Ni has collinear spin, and any other has no spin, even if it's magnetic. A barrier is the distance from the Fermi level to the film's band edge, extrapolated to its outermost cations along the straight line of the electrostatic potential at its middle's atoms, whose slope is the field. In a polar (001) fluorite that line is fitted with a tail from each face, which falls to 31% a plane, so its field is the one that the middle would have without the faces' distortions. These ideal interfaces miss our marks against measured ones, which are rough, oxidised and full of defects. Our 52 barriers with HSE06's edges are a mean of 0.6 eV (28%) off, counting three that we couldn't calculate as wholly wrong, and their changes between electrodes 0.47 eV (94%), with 71% of signs right. In GaN the Fermi level always came out too near the valence band, by up to 1.2 eV. In our own tests, HSE06 in the whole stack differed from its edges alone by a mean of 0.15 eV, and by up to 0.7 (25%). An electrode twice as thick moved two stacks' barriers by up to 0.07 eV (3%), and Quantum ESPRESSO matched VASP's PBEsol barriers to a mean of 0.01 eV (under 1%). Faces of nearly the same energy can have very different barriers, and the search can miss a lower one. Between HfO₂, Hf₀.₅Zr₀.₅O₂ and ZrO₂ on one electrode, beyond the usual shift between those films, 30% of the barriers differed by over 0.25 eV (14% of their mean), and the worst by 2.5 eV, which can reverse the change on switching. So such a difference may come from the face that was found, and not from the film or electrode."], "members": [{"member": "Co-ended CoAl(001)", "note": "Its cell has 16 Å², with an electrode strained by up to 0%. It has doubts on the k-mesh and spin. ", "r²SCAN+rVV10": 0.52, "LDA": 0.34, "RPBE": 0.43}, {"member": "Cr(001)", "note": "Its cell has 16 Å², with an electrode strained by up to 1%. Polarised upwards: Its polarisation reversed. It has doubts on the k-mesh and a barrier that electrons in the film probably pin. ", "r²SCAN+rVV10": -0.47, "PBEsol": -0.49, "LDA": -0.5, "RPBE": -0.47}, {"member": "Fe(001)", "note": "Its cell has 16 Å², with an electrode strained by up to 2%. Polarised upwards: Its polarisation reversed. It has doubts on the k-mesh. ", "r²SCAN+rVV10": -0.14, "LDA": -0.16, "RPBE": -0.14}, {"member": "Ir(001)", "note": "Its cell has 16 Å², with an electrode strained by up to 3%. It has doubts on the k-mesh and a band edge that may pin a lower method. ", "r²SCAN+rVV10": -0.03}, {"member": "Ir-ended IrAl(001)", "note": "Its cell has 16 Å², with an electrode strained by up to 6%. It has doubts on the k-mesh and a band edge that may pin a lower method. ", "r²SCAN+rVV10": -0.22, "RPBE": -0.22}, {"member": "Ru-ended RuAl(001)", "note": "Its cell has 16 Å², with an electrode strained by up to 6%. It has doubts on the k-mesh and spin. "}, {"member": "TiC(001)", "note": "Its cell has 16 Å², with an electrode strained by up to 8%. It has doubts on the k-mesh and a band edge that may pin a lower method. ", "RPBE": -0.16}, {"member": "TiN(001)", "note": "Its cell has 16 Å², with an electrode strained by up to 6%. It has doubts on the k-mesh and a rough line-up. ", "r²SCAN+rVV10": -0.52, "LDA": -0.56, "RPBE": -0.53, "TASK": -0.5}, {"member": "V(001)", "note": "Its cell has 16 Å², with an electrode strained by up to 6%. Polarised upwards: Its polarisation reversed. It has doubts on the k-mesh. ", "LDA": -0.42}, {"member": "VN(001)", "note": "Its cell has 16 Å², with an electrode strained by up to 3%. It has doubts on the k-mesh and spin. ", "r²SCAN+rVV10": -0.46, "PBEsol": -0.49, "LDA": -0.49, "RPBE": -0.47}]}, {"quantity": "the top electrode's electron barrier with the polarisation pointing away from it, less that with it pointing towards it, in eV", "methods_and_checks": ["Each is a shorted, periodic stack at 0 K, relaxed in r²SCAN+rVV10 in VASP from one domain, with interfaces that the learned potential PET-MAD proposed. The other methods are single points on that structure. The electrodes are strained onto the film, by amounts and in cells that can differ between members. An alloy is one ordered arrangement. A stack with an electrode of pure Fe, Co or Ni has collinear spin, and any other has no spin, even if it's magnetic. A barrier is the distance from the Fermi level to the film's band edge, extrapolated to its outermost cations along the straight line of the electrostatic potential at its middle's atoms, whose slope is the field. In a polar (001) fluorite that line is fitted with a tail from each face, which falls to 31% a plane, so its field is the one that the middle would have without the faces' distortions. A cubic electrode on a perovskite starts from one registry in both polarities, and otherwise each polarity has its own lowest interfaces. A change in their bonding can outweigh the imperfect screening, and reverse the sign. The barriers' changes on switching also miss our mark. Eight are a mean of 0.7 eV (130%) from measured ones, which is worse than guessing no change. SrRuO₃'s screening length on BaTiO₃ is 2.1 and 3.4 times two measured ones. An electrode twice as thick moved two stacks' changes by 0.05 eV (14 and 10%). Faces of nearly the same energy can have very different barriers, and the search can miss a lower one. Between HfO₂, Hf₀.₅Zr₀.₅O₂ and ZrO₂ on one electrode, beyond the usual shift between those films, 30% of the barriers differed by over 0.25 eV (14% of their mean), and the worst by 2.5 eV, which can reverse the change on switching. So such a difference may come from the face that was found, and not from the film or electrode."]}, {"quantity": "the top electrode's effective screening length, in Å", "methods_and_checks": ["Each is a shorted, periodic stack at 0 K, relaxed in r²SCAN+rVV10 in VASP from one domain, with interfaces that the learned potential PET-MAD proposed. The other methods are single points on that structure. The electrodes are strained onto the film, by amounts and in cells that can differ between members. An alloy is one ordered arrangement. A stack with an electrode of pure Fe, Co or Ni has collinear spin, and any other has no spin, even if it's magnetic. A barrier is the distance from the Fermi level to the film's band edge, extrapolated to its outermost cations along the straight line of the electrostatic potential at its middle's atoms, whose slope is the field. In a polar (001) fluorite that line is fitted with a tail from each face, which falls to 31% a plane, so its field is the one that the middle would have without the faces' distortions. The effective screening length is ε₀ times the barrier's change on switching, over the displacement field's. A cubic electrode on a perovskite starts from one registry in both polarities, and otherwise each polarity has its own lowest interfaces. A change in their bonding can outweigh the imperfect screening, and reverse the sign. The barriers' changes on switching also miss our mark. Eight are a mean of 0.7 eV (130%) from measured ones, which is worse than guessing no change. SrRuO₃'s screening length on BaTiO₃ is 2.1 and 3.4 times two measured ones. An electrode twice as thick moved two stacks' changes by 0.05 eV (14 and 10%). Faces of nearly the same energy can have very different barriers, and the search can miss a lower one. Between HfO₂, Hf₀.₅Zr₀.₅O₂ and ZrO₂ on one electrode, beyond the usual shift between those films, 30% of the barriers differed by over 0.25 eV (14% of their mean), and the worst by 2.5 eV, which can reverse the change on switching. So such a difference may come from the face that was found, and not from the film or electrode."]}, {"quantity": "the built-in voltage, as the top's electron barrier less the bottom's at no displacement field, in V", "methods_and_checks": ["Each is a shorted, periodic stack at 0 K, relaxed in r²SCAN+rVV10 in VASP from one domain, with interfaces that the learned potential PET-MAD proposed. The other methods are single points on that structure. The electrodes are strained onto the film, by amounts and in cells that can differ between members. An alloy is one ordered arrangement. A stack with an electrode of pure Fe, Co or Ni has collinear spin, and any other has no spin, even if it's magnetic. A barrier is the distance from the Fermi level to the film's band edge, extrapolated to its outermost cations along the straight line of the electrostatic potential at its middle's atoms, whose slope is the field. In a polar (001) fluorite that line is fitted with a tail from each face, which falls to 31% a plane, so its field is the one that the middle would have without the faces' distortions. The four built-in voltages that we checked against measurements were a mean of 1.3 V (about 190%) off, and two had the wrong sign. Faces of nearly the same energy can have very different barriers, and the search can miss a lower one. Between HfO₂, Hf₀.₅Zr₀.₅O₂ and ZrO₂ on one electrode, beyond the usual shift between those films, 30% of the barriers differed by over 0.25 eV (14% of their mean), and the worst by 2.5 eV, which can reverse the change on switching. So such a difference may come from the face that was found, and not from the film or electrode."]}, {"quantity": "the energy polarised upwards less downwards, in J/m²", "methods_and_checks": ["Each is a shorted, periodic stack at 0 K, relaxed in r²SCAN+rVV10 in VASP from one domain, with interfaces that the learned potential PET-MAD proposed. The other methods are single points on that structure. The electrodes are strained onto the film, by amounts and in cells that can differ between members. An alloy is one ordered arrangement. A stack with an electrode of pure Fe, Co or Ni has collinear spin, and any other has no spin, even if it's magnetic. These energies have no measured values to be checked against. Faces of nearly the same energy can have very different barriers, and the search can miss a lower one. Between HfO₂, Hf₀.₅Zr₀.₅O₂ and ZrO₂ on one electrode, beyond the usual shift between those films, 30% of the barriers differed by over 0.25 eV (14% of their mean), and the worst by 2.5 eV, which can reverse the change on switching. So such a difference may come from the face that was found, and not from the film or electrode."]}]}